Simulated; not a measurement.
{"formula": "LaScIr", "space_group": "P4/nmm", "property": "orbital make-up of the electronic states", "method": {"name": "r²SCAN, with Löwdin's projections of the states", "program": "our DFT code", "known_error": "In our tests on 61 crystals, our DFT code and VASP agreed within 0.05 eV on a centre and 1 point on a share nine times in ten, but another choice of orbitals often changes a share by 10 to 60% of itself, and typically moves a centre by 0.1 eV, or by 0.3 for an early metal's d and 0.7 for a metal's p."}, "notes": ["Our DFT code projects the states on free atoms' orbitals, made orthogonal by Löwdin's method, and our own script averages over energy, so counts and shares are approximate.", "A shell's centre is the mean energy of the middle 80% of its filled states, over all its element's atoms, and its marks are the means around their 10% and 90% points. Its count includes its share of the bonds, so a formally empty shell has one too.", "Energies are from the Fermi level, and states are counted down to −12 eV, or −17 for La 5d and Sc 3d. A shell may have gaps between its marks, so its centre is a mean and needn't be a level. Weight in a distant band can pull a mark far out, and the centre too.", "Densities of states are of both spins, and are converged to about 5%, except beside narrow peaks and in dips. Those at the Fermi level are averaged over about 0.1 eV, so beside a steep edge they take in its tail.", "The rest of the states lies in shells that aren't named, such as most elements' outer s, or in no orbital, as between the atoms. Most metals' empty p shells aren't projected on, so their neighbours' counts and shares take in part of that weight.", "The d shells of La and Sc are wide enough to take in part of the neighbours' states, so their weight in the filled states and at the Fermi level can be too high.", "The f shell of La is empty in the free atom, so its count is mixed in from other states, and its weight in the filled states and at the Fermi level depends much on the projection.", "These states are calculated without spin–orbit coupling, which would split Ir 5d."], "caution": "The crystal's structure or ground state is in some doubt; see the notes after the results.", "structure": {"origin_choice": 2, "cell": {"a": 4.625, "c": 6.686}, "sites": [["La", "2c", 0.25, 0.25, 0.3733], ["Sc", "2a", 0.75, 0.25, 0], ["Ir", "2c", 0.25, 0.25, 0.7767]], "relaxed_in": "r²SCAN", "starting_structure": "a calculated one from the Alexandria database"}, "values": {"filled_shells": {"La 5d": {"electrons_per_atom": 2.4, "centre_eV": -1.98, "lower_mark_eV": -3.9, "upper_mark_eV": -0.2}, "La 4f": {"electrons_per_atom": 0.2, "centre_eV": -2.3, "lower_mark_eV": -3.3, "upper_mark_eV": -0.3}, "Sc 3d": {"electrons_per_atom": 1.8, "centre_eV": -2.08, "lower_mark_eV": -3.6, "upper_mark_eV": -0.2}, "Ir 5d": {"electrons_per_atom": 8.1, "centre_eV": -2.78, "lower_mark_eV": -3.3, "upper_mark_eV": -2.2}}, "states_at_the_fermi_level_per_eV_per_atom": 1.08, "mean_states_per_eV_per_atom_in_ranges_from_the_fermi_level": {"−1.5 to 0 eV": 0.62, "−0.3 to 0 eV": 1.02, "0 to 0.3 eV": 1.05, "0 to 1.5 eV": 0.87}, "shares_at_the_fermi_level_percent": {"La 5d": 43, "Sc 3d": 28, "Ir 5d": 9, "La 4f": 2, "the rest": 17}, "states_at_the_fermi_level_per_eV_per_atom_of_its_element": {"La 5d": 1.39, "La 4f": 0.08, "Sc 3d": 0.91, "Ir 5d": 0.3}}, "ground_state": {"method": "r²SCAN", "program": "our DFT code", "energy_above_hull_meV_per_atom": 8, "magnetic_order": "none"}, "notes_on_the_results": {"notes": ["Within 1.5 eV of the Fermi level the density of states, per eV and atom and averaged over about 0.1 eV, is highest (1.24) at the upper end of that range. Within 1.5 eV of the Fermi level it is lowest (0.32) at the lower end of that range.", "The remaining notes are on the crystal's structure and ground state.", "Another structure of this formula, one built by analogy with a form of LaIrIn, in space group Pnma, lies 7 meV per atom below the crystal."]}, "run_times": {"this_property": ["Our DFT code, r²SCAN single point with density of states (6 atoms, 384 k-points, 1,960-point k-mesh for the density of states): 44 s on 4 vCPUs (AMD EPYC)."]}}